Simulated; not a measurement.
{"step": "SiF3* → SiF2* + F*", "face": "IrSi(011)", "about": "Part of a network of reactions for the thermal atomic layer deposition of IrSi on itself. The slab was cut from the crystal at rev-vdW-DF2's lattice (a = 5.556, b = 3.295, c = 6.265 Å), and is 7.4 Å thick, with its lowest 50% of atoms held and Si outermost. In rev-vdW-DF2 it had the lowest surface energy, by only 1 to 3%, of 38 endings of 9 low-index faces that aren't polar, each in its smallest cell, at chemical potentials midway between those of the film's equilibria with its two neighbouring solids. In rev-vdW-DF2's tests of this slab with Cl, CO and an adatom, a finer k-mesh than the energies' moved an energy of adsorption by up to 0.03 eV (1.6%), and more held layers by 0.07 eV (4.1%), where the percentages are of those energies' mean size.", "method": "Plane-wave PAW DFT in our DFT code. rev-vdW-DF2 made the structures and vibrations, from starts that learned potentials proposed, and r²SCAN+rVV10, optB88-vdW and RPBE are single points on those structures. optB88-vdW is close kin to rev-vdW-DF2, so their agreement shows little, and RPBE has no dispersion, so it binds large fragments too weakly. A star marks what is adsorbed. Each fragment is alone in its cell on a clean face, where a film that grows is crowded and rough. Energies are electronic, with no zero-point energy unless they say so. The slab is Ir48Si48, with its lowest 48 atoms held, in a cell of 1.57 nm² by 22.5 Å, with a dipole correction. Its k-mesh is 2×2 shifted for structures and 2×2 shifted for energies, which are extrapolated from a Gaussian smearing of 0.2 eV. Each energy had a search for lower electronic states. rev-vdW-DF2's also tested for a magnet, and the other methods have spin only where it found one. Wavenumbers are with the slab held still, so by the reduced mass the stretch of a bond to one of its atoms is too low, by up to about half where that atom is much the lighter. Reactants and products are each at their lowest found, and apart, from runs that aren't among those timed here. Atoms count as bonded within 1.22 times the sum of their covalent radii plus 0.1 Å, and hollows of different stacking aren't told apart.", "search": "The learned potential PET-MAD began 18 scans and 40 guesses with the bonds half made, and refined the lowest, which it also tried at 24 other places. Another learned potential climbed from 32 copies of the lowest tops. DFT tried 3 of the lowest paths, and a lower one may exist. Moves between sites and conformers are taken to be faster than the step. One calculator jumped between all these structures, which is the likely cause of any warning on its trajectory's energy.", "known_errors": ["Against 15 barriers of small molecules on Ru, Rh, Ir and NiAl, derived from measurements (three are those of functionals that match molecular beams, one of them RPBE), the mean absolute error was 0.41 eV (46% of the mean size) in rev-vdW-DF2, 0.50 (55%) in r²SCAN+rVV10, 0.35 (39%) in optB88-vdW and 0.16 (18%) in RPBE. On average rev-vdW-DF2 put the 7 from the gas 0.56 eV (77%) too low, the 5 splittings on the surface 0.29 eV (31%) too low and the 3 recombinations 0.28 eV (22%) too high. In rev-vdW-DF2, 29 differences between them of over 0.2 eV (0.87 on average) were 58% off, and 86% had the right sign. So rev-vdW-DF2 missed our pass mark (0.2 eV and 25%, with differences under 50% off and 85% right in sign). RPBE met it. Trends between faces are barely tested. No measured case had a halogen, a precursor or a large ligand, or was on Mo or a silicide.", "A random 162 steps were searched again on PET-MAD alone, about three times as hard and from another seed. In rev-vdW-DF2 its top was over 0.1 eV lower (about 14% of a typical barrier) in 24, and that much higher in 11. Only 10 of the lower ones were converged saddles that lead to the products, and those were at most 0.5 eV lower.", "As a test of the program alone, VASP made r²SCAN+rVV10 single points on the same structures for 1099 steps of smaller fragments without spin. Its barriers differed from our DFT code's by a mean 0.004 eV (0.6% of their mean size), and by at most 0.03."], "outcome": "The top is a saddle that was converged on DFT's forces, with a negative curvature along its mode. DFT relaxations from its two sides gave the structures before and after it. Those could stop at 0.05 eV/Å, so either may be a shelf and no true minimum.", "top_above_the_reactants_eV": {"rev-vdW-DF2": 0.18, "r²SCAN+rVV10": 0.16, "optB88-vdW": 0.25, "RPBE": 0.26, "range": "0.10 eV, 47% of their mean size (0.09 eV without RPBE)"}, "reaction_energy_eV": {"rev-vdW-DF2": -0.47, "r²SCAN+rVV10": -0.55, "optB88-vdW": -0.4, "RPBE": -0.51, "range": "0.15 eV, 31% of their mean size (0.15 eV without RPBE)", "signs": "agree"}, "rates": {"about": "By transition-state theory, at kT/h over the highest in free energy of the top and the two sides, with no tunnelling, diffusion or count of equivalent paths. Where two fragments meet, a constant is per site, and is to be multiplied by both coverages. The adsorbate's atoms vibrate harmonically on a rigid slab, with imaginary modes and those under 50 cm⁻¹ raised to that, which understates the entropy of what is loosely bound.", "°C": [200, 300, 400], "forward": {"rev-vdW-DF2_zero_point_change_to_the_top_eV": -0.03, "rev-vdW-DF2_prefactor_over_the_top_at_300_°C_per_s": "1.1e+12", "log10_rate_constant_per_s": {"rev-vdW-DF2": [10.4, 10.7, 10.9], "r²SCAN+rVV10": [10.6, 10.9, 11.1], "optB88-vdW": [9.6, 10.0, 10.4], "RPBE": [9.5, 10.0, 10.3], "range": [1.1, 0.9, 0.8], "range_without_RPBE": [1.0, 0.9, 0.7]}}, "backward": {"rev-vdW-DF2_zero_point_change_to_the_top_eV": -0.01, "rev-vdW-DF2_prefactor_over_the_top_at_300_°C_per_s": "2.0e+12", "log10_rate_constant_per_s": {"rev-vdW-DF2": [5.5, 6.7, 7.5], "r²SCAN+rVV10": [4.9, 6.2, 7.1], "optB88-vdW": [5.5, 6.7, 7.5], "RPBE": [4.2, 5.6, 6.6], "range": [1.3, 1.1, 0.9], "range_without_RPBE": [0.6, 0.5, 0.4]}}}, "in_rev-vdW-DF2": {"apart": {"SiF3*": "Si to 1 Ir", "F*": "F to 1 Si", "SiF2*": "Si to 2 Ir"}, "along_the_path": {"before": {"eV_against_the_top_on_the_structures_mesh": -0.1, "parting_Si2–F4_Å": 1.75, "bonded": "Si to 1 Ir and 1 Si; F to 1 Si"}, "top": {"eV_against_the_top_on_the_structures_mesh": 0.0, "parting_Si2–F4_Å": 1.93, "bonded": "Si to 2 Ir and 1 Si; F to 1 Si"}, "after": {"eV_against_the_top_on_the_structures_mesh": -0.61, "parting_Si2–F4_Å": 3.3, "bonded": "Si to 2 Ir; F to 1 Si"}}, "at_the_top": {"bonds_to_the_slab_Å": {"Si2–Ir(s)": [2.31, 2.72], "Si2–Si(s)": [2.81], "F4–Si(s)": [1.81]}, "own_bonds_Å": {"F1–Si2": 1.6, "Si2–F3": 1.61, "Si2–F4": 1.93}, "bader_charge_e": -0.13, "bader_charges_e": {"F1": -0.85, "Si2": 2.46, "F3": -0.85, "F4": -0.88}, "work_function_eV": {"clean": 4.95, "with_it": 5.19}, "d_band_centre_of_the_bonded_atoms_when_clean_eV": -2.11, "largest_move_of_a_slab_atom_Å": 0.15, "wavenumbers_cm-1": "56i 87 97 113 179 210 244 302 381 472 826 867", "structure_Å": "F1 0.00 0.00 2.50; Si2 -0.34 -1.11 1.41; F3 0.00 -2.47 2.20; F4 -2.21 -1.42 1.81; Ir(s) -0.80 -0.32 -0.72; Ir(s) 1.25 -2.19 -0.52; Si(s) -2.80 -1.46 0.10"}}, "run_times": ["a search for a fragment's poses with the learned potential PET-MAD (100 atoms): 528 s on 16 vCPUs (AMD EPYC).", "a search for a step's saddles with the learned potential PET-MAD (100 atoms): 1,064 s on 16 vCPUs (AMD EPYC).", "rev-vdW-DF2 search for a saddle and its ends in our DFT code, with the learned potential PET-MAD choosing the steps (100 atoms): 615 s on 16 vCPUs (AMD EPYC).", "rev-vdW-DF2 relaxation of a slab in our DFT code (96 atoms): 55 s on 16 vCPUs (AMD EPYC).", "rev-vdW-DF2 single point on a slab in our DFT code, with a search for lower electronic states, 3 runs (96 to 100 atoms): 24 to 302 s each on 16 vCPUs (AMD EPYC).", "r²SCAN+rVV10 single point on a slab in our DFT code, with a search for lower electronic states, 2 runs (96 to 100 atoms): 120 to 126 s each on 16 vCPUs (AMD EPYC).", "optB88-vdW single point on a slab in our DFT code, with a search for lower electronic states, 2 runs (96 to 100 atoms): 24 to 37 s each on 16 vCPUs (AMD EPYC).", "RPBE single point on a slab in our DFT code, with a search for lower electronic states, 2 runs (96 to 100 atoms): 22 to 23 s each on 16 vCPUs (AMD EPYC).", "searches for saddles and their ends with a learned potential, and not DFT (100 atoms): 13 s on one shared H100.", "rev-vdW-DF2 force constants of an adsorbate by finite differences in our DFT code (100 atoms): 645 s on 16 vCPUs (Intel Xeon)."]}